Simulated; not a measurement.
{"series": "Responses to fields and strains: GaN with 2 Zn on cation sites and 2 X on cation sites, in a cell of 48 formula units, stress-free", "what_changes": "the element X", "about": "These values are gathered from the members' own records, and the series may have further members that aren't given here. A pair of members is compared in the methods that have both. The methods disagree on it if two put it in opposite orders, each by more than any stated margin, and it's otherwise too close to tell if one is within that margin. Signs are counted likewise. A percentage is null where the mean size is within the margin. Agreement between methods doesn't show that they're right.", "quantities": [{"quantity": "the wurtzite phase's static permittivity along c", "methods_and_checks": ["DFT, for one domain at 0 K, from structures that the learned potential PET-MAD proposed. Each functional has its own relaxations. Against measurements, the static permittivity of stress-free cells in r²SCAN+rVV10 had errors of +0 to +1% (2 values) in GaN."], "members": [{"member": "Ti", "r²SCAN+rVV10": 11.17, "r²SCAN": 11.26, "PBEsol": 11.88, "LDA": 11.39, "HSE06": 10.9}, {"member": "Zr", "r²SCAN+rVV10": 11.23, "r²SCAN": 11.33, "PBEsol": 11.92, "LDA": 11.44, "HSE06": 10.97}, {"member": "Hf", "r²SCAN+rVV10": 11.01, "r²SCAN": 11.11, "PBEsol": 11.69, "LDA": 11.21, "HSE06": 10.77}, {"member": "Si", "r²SCAN+rVV10": 10.6, "r²SCAN": 10.7, "PBEsol": 11.26, "LDA": 10.78, "HSE06": 10.35}, {"member": "Ge", "r²SCAN+rVV10": 10.65, "r²SCAN": 10.75, "PBEsol": 11.33, "LDA": 10.83, "HSE06": 10.38}, {"member": "Sn", "r²SCAN+rVV10": 10.87, "r²SCAN": 10.96, "PBEsol": 11.59, "LDA": 11.07, "HSE06": 10.56}], "agreement": {"margin": 0.05, "all methods": {"on_each_member's_sign": {"agree": 6, "disagree": 0}, "on_each_pair's_order": {"agree": 13, "disagree": 0, "too_close_to_tell": 2}}, "r²SCAN against r²SCAN+rVV10": {"on_each_member's_sign": {"agree": 6, "disagree": 0}, "on_each_pair's_order": {"agree": 14, "disagree": 0, "too_close_to_tell": 1}, "mean_difference": 0.0967, "mean_absolute_difference_as_percent_of_the_mean_size": 0.9, "mean_absolute_difference_in_changes_between_members_as_percent_of_their_mean_size": 1.6}, "PBEsol against r²SCAN+rVV10": {"on_each_member's_sign": {"agree": 6, "disagree": 0}, "on_each_pair's_order": {"agree": 13, "disagree": 0, "too_close_to_tell": 2}, "mean_difference": 0.69, "mean_absolute_difference_as_percent_of_the_mean_size": 6.3, "mean_absolute_difference_in_changes_between_members_as_percent_of_their_mean_size": 8.2}, "LDA against r²SCAN+rVV10": {"on_each_member's_sign": {"agree": 6, "disagree": 0}, "on_each_pair's_order": {"agree": 13, "disagree": 0, "too_close_to_tell": 2}, "mean_difference": 0.198, "mean_absolute_difference_as_percent_of_the_mean_size": 1.8, "mean_absolute_difference_in_changes_between_members_as_percent_of_their_mean_size": 6.0}, "HSE06 against r²SCAN+rVV10": {"on_each_member's_sign": {"agree": 6, "disagree": 0}, "on_each_pair's_order": {"agree": 14, "disagree": 0, "too_close_to_tell": 1}, "mean_difference": -0.267, "mean_absolute_difference_as_percent_of_the_mean_size": 2.4, "mean_absolute_difference_in_changes_between_members_as_percent_of_their_mean_size": 8.7}}}, {"quantity": "the wurtzite phase's e33, in C/m²", "methods_and_checks": ["DFT, for one domain at 0 K, from structures that the learned potential PET-MAD proposed. Each functional has its own relaxations. This quantity wasn't checked against measurements in GaN."], "members": [{"member": "Ti", "r²SCAN+rVV10": 0.81, "r²SCAN": 0.75, "PBEsol": 0.78, "LDA": 0.84, "HSE06": 0.78}, {"member": "Zr", "r²SCAN+rVV10": 0.92, "r²SCAN": 0.85, "PBEsol": 0.87, "LDA": 0.94, "HSE06": 0.89}, {"member": "Hf", "r²SCAN+rVV10": 0.89, "r²SCAN": 0.82, "PBEsol": 0.84, "LDA": 0.91, "HSE06": 0.87}, {"member": "Si", "r²SCAN+rVV10": 0.79, "r²SCAN": 0.72, "PBEsol": 0.75, "LDA": 0.81, "HSE06": 0.76}, {"member": "Ge", "r²SCAN+rVV10": 0.78, "r²SCAN": 0.72, "PBEsol": 0.74, "LDA": 0.8, "HSE06": 0.76}, {"member": "Sn", "r²SCAN+rVV10": 0.83, "r²SCAN": 0.77, "PBEsol": 0.79, "LDA": 0.85, "HSE06": 0.81}], "agreement": {"margin": 0.015, "all methods": {"on_each_member's_sign": {"agree": 6, "disagree": 0}, "on_each_pair's_order": {"agree": 13, "disagree": 0, "too_close_to_tell": 2}}, "r²SCAN against r²SCAN+rVV10": {"on_each_member's_sign": {"agree": 6, "disagree": 0}, "on_each_pair's_order": {"agree": 14, "disagree": 0, "too_close_to_tell": 1}, "mean_difference": -0.065, "mean_absolute_difference_as_percent_of_the_mean_size": 7.8, "mean_absolute_difference_in_changes_between_members_as_percent_of_their_mean_size": 8.8}, "PBEsol against r²SCAN+rVV10": {"on_each_member's_sign": {"agree": 6, "disagree": 0}, "on_each_pair's_order": {"agree": 13, "disagree": 0, "too_close_to_tell": 2}, "mean_difference": -0.0417, "mean_absolute_difference_as_percent_of_the_mean_size": 5.0, "mean_absolute_difference_in_changes_between_members_as_percent_of_their_mean_size": 12.7}, "LDA against r²SCAN+rVV10": {"on_each_member's_sign": {"agree": 6, "disagree": 0}, "on_each_pair's_order": {"agree": 13, "disagree": 0, "too_close_to_tell": 2}, "mean_difference": 0.0217, "mean_absolute_difference_as_percent_of_the_mean_size": 2.6, "mean_absolute_difference_in_changes_between_members_as_percent_of_their_mean_size": 4.9}, "HSE06 against r²SCAN+rVV10": {"on_each_member's_sign": {"agree": 6, "disagree": 0}, "on_each_pair's_order": {"agree": 14, "disagree": 0, "too_close_to_tell": 1}, "mean_difference": -0.025, "mean_absolute_difference_as_percent_of_the_mean_size": 3.0, "mean_absolute_difference_in_changes_between_members_as_percent_of_their_mean_size": 8.8}}}, {"quantity": "the wurtzite phase's d33 with its plane clamped, in pm/V", "methods_and_checks": ["DFT, for one domain at 0 K, from structures that the learned potential PET-MAD proposed. Each functional has its own relaxations. This quantity wasn't checked against measurements in GaN."], "members": [{"member": "Ti", "r²SCAN+rVV10": 2.12, "r²SCAN": 1.97, "PBEsol": 2.14, "LDA": 2.17, "HSE06": 2.06}, {"member": "Zr", "r²SCAN+rVV10": 2.47, "r²SCAN": 2.31, "PBEsol": 2.49, "LDA": 2.52, "HSE06": 2.43}, {"member": "Hf", "r²SCAN+rVV10": 2.38, "r²SCAN": 2.23, "PBEsol": 2.39, "LDA": 2.4, "HSE06": 2.36}, {"member": "Si", "r²SCAN+rVV10": 1.95, "r²SCAN": 1.81, "PBEsol": 1.96, "LDA": 1.98, "HSE06": 1.91}, {"member": "Ge", "r²SCAN+rVV10": 1.96, "r²SCAN": 1.82, "PBEsol": 1.96, "LDA": 1.99, "HSE06": 1.92}, {"member": "Sn", "r²SCAN+rVV10": 2.14, "r²SCAN": 2.0, "PBEsol": 2.15, "LDA": 2.17, "HSE06": 2.09}], "agreement": {"margin": 0.05, "all methods": {"on_each_member's_sign": {"agree": 6, "disagree": 0}, "on_each_pair's_order": {"agree": 13, "disagree": 0, "too_close_to_tell": 2}}, "r²SCAN against r²SCAN+rVV10": {"on_each_member's_sign": {"agree": 6, "disagree": 0}, "on_each_pair's_order": {"agree": 13, "disagree": 0, "too_close_to_tell": 2}, "mean_difference": -0.147, "mean_absolute_difference_as_percent_of_the_mean_size": 6.8, "mean_absolute_difference_in_changes_between_members_as_percent_of_their_mean_size": 3.6}, "PBEsol against r²SCAN+rVV10": {"on_each_member's_sign": {"agree": 6, "disagree": 0}, "on_each_pair's_order": {"agree": 13, "disagree": 0, "too_close_to_tell": 2}, "mean_difference": 0.0117, "mean_absolute_difference_as_percent_of_the_mean_size": 0.5, "mean_absolute_difference_in_changes_between_members_as_percent_of_their_mean_size": 3.4}, "LDA against r²SCAN+rVV10": {"on_each_member's_sign": {"agree": 6, "disagree": 0}, "on_each_pair's_order": {"agree": 13, "disagree": 0, "too_close_to_tell": 2}, "mean_difference": 0.035, "mean_absolute_difference_as_percent_of_the_mean_size": 1.6, "mean_absolute_difference_in_changes_between_members_as_percent_of_their_mean_size": 5.4}, "HSE06 against r²SCAN+rVV10": {"on_each_member's_sign": {"agree": 6, "disagree": 0}, "on_each_pair's_order": {"agree": 13, "disagree": 0, "too_close_to_tell": 2}, "mean_difference": -0.0417, "mean_absolute_difference_as_percent_of_the_mean_size": 1.9, "mean_absolute_difference_in_changes_between_members_as_percent_of_their_mean_size": 5.9}}}, {"quantity": "the wurtzite phase's thickness coupling kt², in %", "methods_and_checks": ["DFT, for one domain at 0 K, from structures that the learned potential PET-MAD proposed. Each functional has its own relaxations. This quantity wasn't checked against measurements in GaN."], "members": [{"member": "Ti", "r²SCAN+rVV10": 1.7, "r²SCAN": 1.5, "PBEsol": 1.6, "LDA": 1.8, "HSE06": 1.6}, {"member": "Zr", "r²SCAN+rVV10": 2.2, "r²SCAN": 1.9, "PBEsol": 2.0, "LDA": 2.3, "HSE06": 2.2}, {"member": "Hf", "r²SCAN+rVV10": 2.1, "r²SCAN": 1.8, "PBEsol": 1.9, "LDA": 2.1, "HSE06": 2.1}, {"member": "Si", "r²SCAN+rVV10": 1.6, "r²SCAN": 1.4, "PBEsol": 1.4, "LDA": 1.7, "HSE06": 1.6}, {"member": "Ge", "r²SCAN+rVV10": 1.6, "r²SCAN": 1.4, "PBEsol": 1.4, "LDA": 1.6, "HSE06": 1.6}, {"member": "Sn", "r²SCAN+rVV10": 1.8, "r²SCAN": 1.6, "PBEsol": 1.6, "LDA": 1.9, "HSE06": 1.8}], "agreement": {"margin": 0.15, "all methods": {"on_each_member's_sign": {"agree": 6, "disagree": 0}, "on_each_pair's_order": {"agree": 10, "disagree": 0, "too_close_to_tell": 5}}, "r²SCAN against r²SCAN+rVV10": {"on_each_member's_sign": {"agree": 6, "disagree": 0}, "on_each_pair's_order": {"agree": 10, "disagree": 0, "too_close_to_tell": 5}, "mean_difference": -0.233, "mean_absolute_difference_as_percent_of_the_mean_size": 12.7, "mean_absolute_difference_in_changes_between_members_as_percent_of_their_mean_size": 17.4}, "PBEsol against r²SCAN+rVV10": {"on_each_member's_sign": {"agree": 6, "disagree": 0}, "on_each_pair's_order": {"agree": 10, "disagree": 0, "too_close_to_tell": 5}, "mean_difference": -0.183, "mean_absolute_difference_as_percent_of_the_mean_size": 10.0, "mean_absolute_difference_in_changes_between_members_as_percent_of_their_mean_size": 10.9}, "LDA against r²SCAN+rVV10": {"on_each_member's_sign": {"agree": 6, "disagree": 0}, "on_each_pair's_order": {"agree": 10, "disagree": 0, "too_close_to_tell": 5}, "mean_difference": 0.0667, "mean_absolute_difference_as_percent_of_the_mean_size": 3.6, "mean_absolute_difference_in_changes_between_members_as_percent_of_their_mean_size": 17.4}, "HSE06 against r²SCAN+rVV10": {"on_each_member's_sign": {"agree": 6, "disagree": 0}, "on_each_pair's_order": {"agree": 10, "disagree": 0, "too_close_to_tell": 5}, "mean_difference": -0.0167, "mean_absolute_difference_as_percent_of_the_mean_size": 0.9, "mean_absolute_difference_in_changes_between_members_as_percent_of_their_mean_size": 10.9}}}, {"quantity": "the wurtzite phase's C33, in GPa", "methods_and_checks": ["DFT, for one domain at 0 K, from structures that the learned potential PET-MAD proposed. Each functional has its own relaxations. Against measurements, the stiffness of stress-free cells in r²SCAN+rVV10 had errors of −2 to +5% (5 values) in GaN."], "members": [{"member": "Ti", "r²SCAN+rVV10": 383.0, "r²SCAN": 379.0, "PBEsol": 362.0, "LDA": 388.0, "HSE06": 381.0}, {"member": "Zr", "r²SCAN+rVV10": 370.0, "r²SCAN": 366.0, "PBEsol": 350.0, "LDA": 374.0, "HSE06": 368.0}, {"member": "Hf", "r²SCAN+rVV10": 373.0, "r²SCAN": 369.0, "PBEsol": 353.0, "LDA": 378.0, "HSE06": 370.0}, {"member": "Si", "r²SCAN+rVV10": 404.0, "r²SCAN": 399.0, "PBEsol": 382.0, "LDA": 409.0, "HSE06": 401.0}, {"member": "Ge", "r²SCAN+rVV10": 399.0, "r²SCAN": 394.0, "PBEsol": 377.0, "LDA": 405.0, "HSE06": 396.0}, {"member": "Sn", "r²SCAN+rVV10": 389.0, "r²SCAN": 384.0, "PBEsol": 368.0, "LDA": 394.0, "HSE06": 386.0}], "agreement": {"margin": 1.5, "all methods": {"on_each_member's_sign": {"agree": 6, "disagree": 0}, "on_each_pair's_order": {"agree": 15, "disagree": 0}}, "r²SCAN against r²SCAN+rVV10": {"on_each_member's_sign": {"agree": 6, "disagree": 0}, "on_each_pair's_order": {"agree": 15, "disagree": 0}, "mean_difference": -4.5, "mean_absolute_difference_as_percent_of_the_mean_size": 1.2, "mean_absolute_difference_in_changes_between_members_as_percent_of_their_mean_size": 3.5}, "PBEsol against r²SCAN+rVV10": {"on_each_member's_sign": {"agree": 6, "disagree": 0}, "on_each_pair's_order": {"agree": 15, "disagree": 0}, "mean_difference": -21.0, "mean_absolute_difference_as_percent_of_the_mean_size": 5.4, "mean_absolute_difference_in_changes_between_members_as_percent_of_their_mean_size": 6.3}, "LDA against r²SCAN+rVV10": {"on_each_member's_sign": {"agree": 6, "disagree": 0}, "on_each_pair's_order": {"agree": 15, "disagree": 0}, "mean_difference": 5.0, "mean_absolute_difference_as_percent_of_the_mean_size": 1.3, "mean_absolute_difference_in_changes_between_members_as_percent_of_their_mean_size": 3.9}, "HSE06 against r²SCAN+rVV10": {"on_each_member's_sign": {"agree": 6, "disagree": 0}, "on_each_pair's_order": {"agree": 15, "disagree": 0}, "mean_difference": -2.67, "mean_absolute_difference_as_percent_of_the_mean_size": 0.7, "mean_absolute_difference_in_changes_between_members_as_percent_of_their_mean_size": 3.1}}}]}